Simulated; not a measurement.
{"formula": "RbLuFeO3", "space_group": "Cmcm", "property": "orbital make-up of the electronic states", "method": {"name": "r²SCAN+U (U = 2.5 eV on Fe), with Löwdin's projections of the states", "program": "our DFT code", "known_error": "In our tests on eleven compounds of Cr to Ni, VASP's U, which acts on other orbitals than our DFT code's, gave the d states 1 to 9 points more of the valence edge, in one made the lowest empty state another band's, and moved the d states' centre up by up to 0.4 eV and the anion's p down by up to 0.6 in the five where those were compared, while another choice of orbitals often changes a share by 10 to 60% of itself."}, "notes": ["Our DFT code projects the states on free atoms' orbitals, made orthogonal by Löwdin's method, and our own script averages over energy, so counts and shares are approximate.", "A shell's centre is the mean energy of the middle 80% of its filled states, over all its element's atoms, and its marks are the means around their 10% and 90% points. Its count includes its share of the bonds, so a formally empty shell has one too.", "What a shell has below the lowest energy that is counted, as in the 2s bands of N, O and F, is left out, so its count can be short.", "Energies are from the valence-band top, and states are counted down to −12 eV, or −17 for Rb 4p. A shell may have gaps between its marks, so its centre is a mean and needn't be a level. Weight in a distant band can pull a mark far out, and the centre too.", "The U lowers the filled states of the shell that it acts on and raises the empty ones, so these figures depend on its size.", "The shares of the highest filled and the lowest empty state are means over any states that are degenerate with them. Those within 0.3 eV can differ, since a flatter band nearby can outweigh that state.", "The rest of the states lies in shells that aren't named, such as most elements' outer s, or in no orbital, as between the atoms. At the lowest empty state it is so large that the named shells are a poor description. Most metals' empty p shells aren't projected on, so their neighbours' counts and shares take in part of that weight.", "The d shell of Lu is wide enough to take in part of the neighbours' states, so its weight in the filled states can be too high.", "r²SCAN puts Lu's filled 4f levels too high, so their centre is too shallow.", "These states are calculated without spin–orbit coupling, which would split Lu 4f and Rb 4p.", "The remaining notes are on the crystal's structure and ground state.", "In our tests on oxides, the gap in r²SCAN with a U missed measured ones by 0.5 eV on average, and was about as often too wide as too narrow.", "r²SCAN+U can choose the wrong magnetic order, or give one to a crystal that really has none."], "caution": "The crystal's structure or ground state is in some doubt; see the notes after the results.", "structure": {"cell": {"a": 3.475, "b": 12.858, "c": 8.977}, "sites": [["Rb", "4c", 0, 0.2699, 0.25], ["Lu", "4a", 0, 0, 0], ["Fe", "4c", 0, 0.5385, 0.25], ["O", "4c", 0, 0.9567, 0.25], ["O", "8f", 0, 0.3952, 0.5539]], "relaxed_in": "r²SCAN+U (U = 2.5 eV on Fe)", "starting_structure": "a calculated one from the Open Quantum Materials Database"}, "values": {"filled_shells": {"Rb 4p": {"electrons_per_atom": 6.0, "centre_eV": -11.53, "lower_mark_eV": -12.0, "upper_mark_eV": -11.3}, "Lu 5d": {"electrons_per_atom": 1.3, "centre_eV": -4.13, "lower_mark_eV": -6.0, "upper_mark_eV": -2.2}, "Lu 4f": {"electrons_per_atom": 14.0, "centre_eV": -3.54, "lower_mark_eV": -3.9, "upper_mark_eV": -3.0}, "Fe 3d": {"electrons_per_atom": 6.2, "centre_eV": -4.18, "lower_mark_eV": -6.2, "upper_mark_eV": -0.7}, "O 2p": {"electrons_per_atom": 5.1, "centre_eV": -3.61, "lower_mark_eV": -5.7, "upper_mark_eV": -1.7}}, "shares_within_0.3_eV_of_the_valence_band_top_percent": {"Fe 3d": 68, "O 2p": 27, "Lu 5d": 2, "Lu 4f": 1, "the rest": 2}, "shares_within_0.3_eV_of_the_conduction_band_bottom_percent": {"Fe 3d": 55, "O 2p": 6, "Lu 5d": 2, "the rest": 37}, "shares_of_the_highest_filled_state_percent": {"Fe 3d": 66, "O 2p": 31, "Lu 4f": 2, "the rest": 1}, "shares_of_the_lowest_empty_state_percent": {"Fe 3d": 18, "O 2p": 3, "Lu 5d": 1, "the rest": 78}}, "ground_state": {"method": "r²SCAN+U", "program": "our DFT code", "energy_above_hull_meV_per_atom": 198, "magnetic_order": "antiferromagnetic"}, "notes_on_the_results": {"notes": ["The highest energy at which Rb 4p holds most of the states is −11.05 eV, and the next band begins 4.60 eV above that.", "The remaining notes are on the crystal's structure and ground state.", "Started from a learned potential's guess instead, DFT relaxes the crystal into another form, with space group Cmcm and 17.17 Å³ per atom, which is 61 meV per atom lower, and which the energy above the hull doesn't count.", "The lowest calculated mixture of competing phases rests on the fitted energy of Fe, with which that metal's compounds are usually off by 0.1 eV for each of its atoms, and seldom by over 0.3. Alloys and other metal-rich compounds of Fe are left out in r²SCAN+U, and one of them might lower the mixture.", "The electrons with a U may settle in several states, and this is the lowest that a search found in this cell."]}, "run_times": {"this_property": ["Our DFT code, r²SCAN+U single point with density of states (24 atoms, 48 k-points, 567-point k-mesh for the density of states, spin-polarised): 1.9 min on 16 vCPUs (AMD EPYC)."]}}